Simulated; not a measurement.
{"formula": "Ac2CdOsO8", "space_group": "P-1", "property": "electric field gradients and quadrupole couplings", "method": {"name": "r²SCAN", "program": "dft", "known_error": "These runs use's own PAW data, which differ from the ground state's."}, "notes": ["The gradients are for atoms at rest. Vzz is the tensor's principal value of largest size. A coupling is the size of eQVzz/h, for the isotope's tabulated quadrupole moment Q (Stone, IAEA, INDC(NDS)-0833, 2021). A site's number counts its element's sites in the structure's order.", "Spin–orbit coupling is left out, which can move the gradients at and beside Os. In our tests it moved some heavy elements' by next to nothing, and Bi's in Bi₂Se₃ by over half.", "We haven't compared a gradient at Ac and Os with measurement, so the known error doesn't cover it.", "The remaining notes are on the crystal's structure and ground state.", "The gap of an oxide of Zn, Cd, In or tetravalent Sn in r²SCAN is often half the real one."], "caution": "Some of these results are doubtful; see the notes after them.", "structure": {"cell": {"a": 4.29, "b": 5.504, "c": 7.36, "alpha": 94.51, "beta": 89.13, "gamma": 94.19}, "sites": [["Cd", "1a", 0, 0, 0], ["Ac", "2i", 0.308, 0.5086, 0.7547], ["Os", "1b", 0, 0, 0.5], ["O", "2i", 0.2212, 0.7846, 0.3539], ["O", "2i", 0.2385, 0.9626, 0.7042], ["O", "2i", 0.2277, 0.3371, 0.0559], ["O", "2i", 0.2594, 0.2691, 0.4434]], "relaxed_in": "r²SCAN", "starting_structure": "a calculated one from the Alexandria database"}, "values": {"sites": {"Cd": {"Vzz_1e21_V_per_m2": -30.4, "asymmetry": 0.81}, "Ac": {"Vzz_1e21_V_per_m2": -21.0, "asymmetry": 0.87}, "Os": {"Vzz_1e21_V_per_m2": -10.1, "asymmetry": 0.77, "Vzz_axis": "at 22° to its shortest bond (to O)", "isotope": "189Os", "quadrupole_coupling_size_MHz": 210, "highest_NQR_line_MHz": 115}, "O1": {"Vzz_1e21_V_per_m2": 1.37, "asymmetry": 0.94, "isotope": "17O", "quadrupole_coupling_size_MHz": 0.845, "highest_NQR_line_MHz": 0.226}, "O2": {"Vzz_1e21_V_per_m2": 3.45, "asymmetry": 0.46, "isotope": "17O", "quadrupole_coupling_size_MHz": 2.13, "highest_NQR_line_MHz": 0.616}, "O3": {"Vzz_1e21_V_per_m2": 7.56, "asymmetry": 0.33, "isotope": "17O", "quadrupole_coupling_size_MHz": 4.68, "highest_NQR_line_MHz": 1.38}, "O4": {"Vzz_1e21_V_per_m2": -2.79, "asymmetry": 0.99, "isotope": "17O", "quadrupole_coupling_size_MHz": 1.73, "highest_NQR_line_MHz": 0.457}}}, "ground_state": {"method": "r²SCAN", "program": "dft", "energy_above_hull_meV_per_atom": 29, "magnetic_order": "none"}, "notes_on_the_results": {"notes": ["By Löwdin's projections in the DFT code, Os's d orbitals hold 5.39 electrons, and dxy + dx²−y² − (dxz + dyz)/2 − dz² is 0.00, with z along the axis of Vzz. These counts move charge from anions to cations, so they compare only between sites with like neighbours, and to about 0.03 electron. A positive imbalance makes Vzz more positive, but uneven p orbitals, which aren't counted, often outweigh it.", "Where the asymmetry is near 1, Vzz's sign and axis say little.", "The remaining notes are on the crystal's structure and ground state.", "The crystal's relaxation moved far from the starting structure."]}, "run_times": {"this_property": ["r²SCAN single point with electric field gradients (12 atoms, 240 k-points): 60 s on 4 vCPUs (Intel Xeon).", "r²SCAN single point (12 atoms, 240 k-points): 37 s on 16 vCPUs (Intel Xeon).", "Together these used 14 vCPU-minutes."]}}